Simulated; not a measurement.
{"formula": "Pb2BrCl3", "space_group": "P3m1", "property": "Bader charges", "method": {"name": "r²SCAN+rVV10, with Bader's analysis of the density", "program": "our DFT code", "known_error": "In our tests on over 100 crystals, our DFT code's and VASP's mean charges of an element differed by 0.01 e in the median, and by about 0.3 e at most, in perchlorates, where our DFT code's match a calculation with all the electrons."}, "notes": ["Sites are numbered by element in the order of the structure's list, and are given only where an element's atoms differ by 0.05 e or more.", "A Bader charge is not an oxidation state: in a salt it's usually smaller, and in an alloy it also counts how the atoms share the space.", "Our own script averages the atoms' charges, and gives any maximum of the density on a bond between two like atoms of a non-metal or metalloid to those atoms.", "The values leave out spin–orbit coupling.", "The remaining notes are on the crystal's structure and ground state.", "Without spin–orbit coupling, the gap in r²SCAN+rVV10 of a halide of Tl or Pb is typically about 10% too narrow.", "With spin–orbit coupling a gap in r²SCAN+rVV10 is usually too narrow, so it needn't be nearer the real one than the gap without."], "caution": "The crystal's structure or ground state is in some doubt; see the notes after the results.", "structure": {"cell": {"a": 4.373, "c": 22.906}, "sites": [["Pb", "1a", 0, 0, 0], ["Pb", "1a", 0, 0, 0.2429], ["Pb", "1b", "1/3", "2/3", 0.4805], ["Pb", "1b", "1/3", "2/3", 0.7235], ["Br", "1a", 0, 0, 0.7975], ["Br", "1c", "2/3", "1/3", 0.9263], ["Cl", "1a", 0, 0, 0.5442], ["Cl", "1b", "1/3", "2/3", 0.0634], ["Cl", "1b", "1/3", "2/3", 0.3063], ["Cl", "1c", "2/3", "1/3", 0.1796], ["Cl", "1c", "2/3", "1/3", 0.4179], ["Cl", "1c", "2/3", "1/3", 0.6604]], "relaxed_in": "r²SCAN+rVV10", "starting_structure": "a calculated one from the Open Quantum Materials Database"}, "values": {"mean_charges_e": {"Pb": 1.3, "Br": -0.59, "Cl": -0.67}, "charges_of_unlike_sites_e": {"Pb1": 1.26, "Pb2": 1.34, "Pb3": 1.34, "Pb4": 1.26}, "mean_basin_volumes_Å3": {"Pb": 24.9, "Br": 39.2, "Cl": 33.0}}, "ground_state": {"method": "r²SCAN+rVV10", "program": "our DFT code", "energy_above_hull_meV_per_atom": 91, "magnetic_order": "none"}, "notes_on_the_results": {"notes": ["The remaining notes are on the crystal's structure and ground state.", "The crystal's relaxation moved far from the starting structure.", "Another structure of this formula, one from Alexandria in space group C2/m, lies 10 meV per atom below the crystal."]}, "run_times": {"this_property": ["Our DFT code, r²SCAN+rVV10 single point with Bader charges (12 atoms, 144 k-points): 49 s on 4 vCPUs (Intel Xeon)."]}}